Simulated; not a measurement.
{"material": "amorphous SiO₂/largely crystalline HfO₂ with an oxide layer of 75% W and 25% Rb", "family": "dipole layers between amorphous silica and largely crystalline hafnia", "design": {"dopant": "W", "codopant": "Rb", "share": 25}, "added_cations_1e14_per_cm2": {"Rb": 1.81, "W": 5.44}, "method": "Learned potentials made this structure. NEP89 quenched the two films, and PET-MAD relaxed them, and then, with every mass set to 25 u, melted the middle of the stack at 5000 K, held it at 3200 K for 4.5 ps, cooled it to 1400 K in 9 ps and then to 100 K, and relaxed it. r²SCAN at 500 eV (PAW, Γ point, dipole correction) then relaxed it for up to 12 steps, towards 0.12 eV/Å. Atoms tagged 0 stayed where the potentials put them, and those tagged 2 moved as one body. The undoped stacks' and crystalline oxides' values were calculated beforehand in the DFT code, with the same PAW files. A threshold shift is the vacuum step of a blank, which is the same stack with a layer of HfO₂, less this stack's.", "check_against_measurements": "This method missed its check: for six elements, differences between mean shifts were 0.32 V off, where 0.25 was allowed and predicting no change gives 0.44. That supports a large change's direction, and not its size. The other quantities are unchecked. No measured shift was compared for Rb. No measured shift was compared for W.", "limits": "There is no silicon channel, gate metal or fixed charge, and the layer was put at the interface by hand. The potentials have no explicit long-range electrostatics. PET-MAD's energies favour large dipoles more than r²SCAN's do, so it probably exaggerates differences between layers. The slab's free faces can set its gap. The melt's height is fixed by an assumed volume for each oxide, which the added thickness mostly repeats.", "note": "This is one small glass. Its step scatters from glass to glass by 0.6 to 1.2 V, depending on the layer, so only the mean of many is a prediction. A state's shares are as the DFT code divides it among the atoms, and another division would give other shares.", "zero_of_the_shifts": "The blank only adds HfO₂ to HfO₂, which should shift nothing, yet its vacuum step lies 0.26 ± 0.05 V from that of the stack with no layer, for an unknown cause. So the zero of these shifts is unsure by about that much, and those from the blank were mostly more negative than the measured ones.", "threshold_shift_of_all_cells_V": {"mean": -0.943, "standard_error": 0.091, "cells": 125, "mean_from_the_stack_with_no_layer": -0.665}, "r2SCAN": {"vacuum_step_hafnia_less_silica_eV": -0.691, "slab_gap_eV": 2.509, "highest_filled_state_shares": {"O": 0.95, "Si": 0.0, "Hf": 0.05, "W": 0.0, "Rb": 0.0}, "lowest_empty_state_shares": {"O": 0.37, "Si": 0.01, "Hf": 0.02, "W": 0.6, "Rb": 0.0}, "threshold_shift_V": -1.011, "largest_force_left_eV_per_angstrom": 0.224, "dopants": {"Rb": {"effective_coordination_number": 5.16, "oxygen_bond_angstrom": 2.927, "share_of_its_oxygens_on_Si": 0.08, "share_of_its_oxygens_on_Hf": 0.5}, "W": {"effective_coordination_number": 4.49, "oxygen_bond_angstrom": 1.828, "share_of_its_oxygens_on_Si": 0.15, "share_of_its_oxygens_on_Hf": 0.63}}, "Si_O_Si_bridges": 46, "oxygens_on_one_Si": 4, "O_O_bonds": 0}, "structure_from_the_learned_potentials": {"cell_angstrom": [10.5, 10.5, 30.0], "elements": "O O O O O Si Si Si Si O Si Si O O O O O O O O Si Si O O Si Si O O O O Si O O Si Si O O Si O O Si Si Si Si O Si O O O O O O Si Si O O O Si O O O O O Si O O O O O Si O O Hf O Hf Hf Hf Hf O O O O O O O O O O O Hf O O O O O O O O O O O O O O Hf Hf Hf O O O O O Hf Hf Hf O O O O O Hf Hf Hf Hf Hf Hf O Hf O Hf Hf O O O O O Hf Hf O O Hf O O O W O O O O O O O O W O O O O O O O O W O Rb O Rb W W O W", "tags": "011010011110010011100101011000111100001111111011100001110000000000111001221111211121211221222121121212211212212121211212122122221122111121222112111111111111111111111111111", "positions_angstrom": [[1.5, 6.109, 8.42], [9.569, 2.335, 11.589], [10.058, 10.368, 12.112], [9.453, 1.032, 5.093], [0.011, 7.436, 12.116], [4.208, 8.184, 6.098], [9.647, 2.476, 5.888], [9.412, 6.463, 11.436], [1.312, 8.158, 11.448], [3.786, 9.137, 10.301], [7.581, 4.034, 9.341], [3.072, 6.487, 8.287], [7.533, 4.379, 7.789], [9.788, 4.949, 11.917], [8.498, 3.562, 5.474], [2.8, 2.696, 7.412], [2.4, 1.57, 9.79], [1.192, 3.626, 10.765], [5.469, 7.412, 11.419], [9.347, 2.106, 7.451], [7.524, 4.675, 6.203], [10.083, 3.69, 10.926], [7.769, 8.031, 7.532], [3.67, 3.312, 11.559], [6.704, 9.218, 7.562], [0.264, 7.11, 8.805], [7.891, 6.721, 11.934], [3.265, 4.152, 5.328], [8.193, 6.123, 5.818], [9.105, 8.671, 5.292], [2.301, 2.47, 11.145], [6.122, 2.579, 12.338], [9.372, 0.554, 9.574], [6.494, 1.652, 11.079], [9.963, 10.041, 5.604], [0.976, 9.902, 5.085], [5.645, 8.907, 6.377], [2.952, 1.328, 8.277], [5.246, 0.656, 10.888], [9.6, 3.92, 17.476], [6.456, 6.116, 11.444], [3.978, 7.609, 10.826], [9.212, 0.805, 11.173], [4.937, 3.646, 12.529], [9.592, 6.567, 9.808], [2.338, 2.895, 5.856], [7.649, 0.627, 11.48], [3.873, 6.526, 9.661], [6.824, 5.247, 10.122], [3.351, 7.867, 7.451], [0.69, 3.065, 5.723], [9.98, 10.101, 7.227], [4.397, 5.188, 5.966], [4.863, 10.174, 9.67], [5.982, 9.209, 9.018], [5.609, 5.108, 12.401], [5.934, 4.643, 5.763], [2.359, 10.478, 5.7], [3.961, 5.355, 7.534], [3.424, 9.337, 5.278], [2.252, 0.192, 7.332], [2.692, 1.472, 5.105], [4.458, 0.77, 8.54], [8.807, 7.499, 6.425], [10.143, 7.243, 7.288], [4.354, 6.725, 5.351], [0.984, 8.244, 9.813], [9.177, 3.927, 9.623], [6.884, 2.619, 9.81], [9.003, 0.622, 8.008], [7.481, 0.161, 7.578], [2.66, 7.251, 11.714], [3.955, 5.025, 24.486], [5.105, 3.274, 24.911], [7.69, 8.559, 20.63], [1.256, 9.827, 16.503], [2.119, 5.156, 20.511], [0.623, 8.63, 20.378], [10.354, 3.284, 24.915], [5.22, 10.401, 18.561], [5.86, 3.101, 18.775], [1.57, 3.348, 21.343], [2.662, 3.282, 24.862], [2.348, 8.251, 16.255], [5.425, 5.026, 23.097], [9.308, 3.468, 21.405], [3.942, 1.365, 20.323], [5.424, 8.527, 23.094], [10.351, 10.283, 24.91], [5.861, 1.408, 20.098], [7.909, 10.282, 24.86], [7.951, 8.531, 22.903], [5.426, 1.529, 23.092], [7.993, 1.684, 19.543], [2.66, 10.279, 24.857], [9.359, 9.908, 20.684], [7.895, 1.253, 17.207], [2.704, 1.534, 22.902], [0.248, 9.42, 14.647], [2.702, 8.533, 22.898], [9.414, 7.353, 20.654], [5.102, 10.278, 24.907], [5.099, 6.776, 24.91], [2.224, 0.385, 14.827], [7.671, 3.226, 17.749], [1.29, 10.284, 23.384], [9.211, 1.606, 21.135], [7.953, 5.03, 22.905], [10.35, 6.78, 24.911], [2.286, 3.064, 18.96], [7.908, 6.784, 24.861], [2.5, 0.64, 17.568], [6.543, 3.278, 23.385], [9.178, 0.088, 18.544], [1.293, 3.284, 23.387], [4.042, 5.258, 20.118], [6.964, 6.39, 21.103], [7.954, 1.533, 22.904], [6.698, 10.391, 21.222], [7.912, 3.281, 24.862], [5.896, 4.718, 20.2], [3.952, 8.527, 24.483], [9.203, 8.531, 24.488], [8.875, 5.347, 20.897], [6.539, 6.778, 23.386], [9.206, 5.03, 24.489], [2.658, 6.783, 24.853], [3.958, 1.528, 24.486], [1.44, 6.882, 21.242], [2.037, 1.575, 20.602], [6.541, 10.279, 23.385], [0.174, 8.533, 23.098], [2.822, 8.85, 19.558], [6.253, 3.135, 21.297], [1.387, 10.267, 21.302], [10.051, 0.476, 16.647], [9.206, 1.533, 24.49], [2.908, 6.51, 16.899], [0.176, 1.536, 23.099], [2.704, 5.028, 22.9], [1.288, 6.782, 23.382], [0.083, 5.029, 19.708], [1.884, 6.144, 18.604], [0.174, 5.032, 23.096], [4.793, 4.212, 15.818], [1.575, 2.856, 16.238], [1.146, 5.59, 16.297], [1.786, 9.443, 12.319], [4.175, 5.839, 15.323], [7.783, 4.733, 19.281], [4.569, 7.563, 17.688], [9.528, 6.726, 17.703], [10.232, 1.508, 14.221], [4.495, 8.811, 18.996], [4.497, 3.521, 14.089], [1.819, 1.634, 12.425], [0.129, 1.41, 19.673], [7.682, 0.303, 14.583], [6.402, 4.479, 16.472], [4.419, 2.354, 16.352], [8.15, 2.992, 15.468], [7.853, 9.154, 18.752], [0.09, 5.412, 17.83], [0.371, 9.274, 18.427], [1.184, 4.265, 13.914], [3.618, 4.427, 17.247], [5.012, 10.262, 15.03], [8.782, 1.335, 15.407], [0.954, 0.144, 13.516], [5.531, 8.215, 20.264], [2.791, 2.419, 17.351]]}, "structure_after_r2SCAN": {"cell_angstrom": [10.5, 10.5, 30.0], "elements": "O O O O O Si Si Si Si O Si Si O O O O O O O O Si Si O O Si Si O O O O Si O O Si Si O O Si O O Si Si Si Si O Si O O O O O O Si Si O O O Si O O O O O Si O O O O O Si O O Hf O Hf Hf Hf Hf O O O O O O O O O O O Hf O O O O O O O O O O O O O O Hf Hf Hf O O O O O Hf Hf Hf O O O O O Hf Hf Hf Hf Hf Hf O Hf O Hf Hf O O O O O Hf Hf O O Hf O O O W O O O O O O O O W O O O O O O O O W O Rb O Rb W W O W", "tags": "011010011110010011100101011000111100001111111011100001110000000000111001221111211121211221222121121212211212212121211212122122221122111121222112111111111111111111111111111", "positions_angstrom": [[1.5, 6.109, 8.42], [9.596, 2.368, 11.55], [10.048, 10.368, 12.068], [9.453, 1.032, 5.093], [0.022, 7.453, 12.109], [4.208, 8.184, 6.098], [9.647, 2.476, 5.888], [9.408, 6.51, 11.418], [1.312, 8.202, 11.448], [3.774, 9.173, 10.278], [7.565, 4.1, 9.355], [3.072, 6.487, 8.287], [7.533, 4.379, 7.789], [9.737, 4.983, 11.876], [8.498, 3.562, 5.474], [2.8, 2.696, 7.412], [2.395, 1.609, 9.775], [1.179, 3.691, 10.716], [5.466, 7.481, 11.392], [9.347, 2.106, 7.451], [7.524, 4.675, 6.203], [10.077, 3.731, 10.894], [7.769, 8.031, 7.532], [3.64, 3.402, 11.503], [6.704, 9.218, 7.562], [0.275, 7.127, 8.803], [7.893, 6.798, 11.92], [3.265, 4.152, 5.328], [8.193, 6.123, 5.818], [9.105, 8.671, 5.292], [2.28, 2.536, 11.119], [5.969, 2.591, 12.437], [9.308, 0.563, 9.579], [6.447, 1.729, 11.162], [9.963, 10.041, 5.604], [0.976, 9.902, 5.085], [5.645, 8.907, 6.377], [2.952, 1.328, 8.277], [5.264, 0.68, 10.876], [9.462, 4.59, 17.524], [6.47, 6.203, 11.394], [3.965, 7.65, 10.814], [9.192, 0.843, 11.182], [4.863, 3.756, 12.508], [9.589, 6.608, 9.794], [2.338, 2.895, 5.856], [7.636, 0.744, 11.554], [3.87, 6.551, 9.66], [6.854, 5.391, 10.044], [3.351, 7.867, 7.451], [0.69, 3.065, 5.723], [9.98, 10.101, 7.227], [4.397, 5.188, 5.966], [4.878, 10.191, 9.675], [5.985, 9.211, 9.017], [5.645, 5.148, 12.301], [5.934, 4.643, 5.763], [2.359, 10.478, 5.7], [3.961, 5.355, 7.534], [3.424, 9.337, 5.278], [2.252, 0.192, 7.332], [2.692, 1.472, 5.105], [4.458, 0.77, 8.54], [8.807, 7.499, 6.425], [10.143, 7.243, 7.288], [4.354, 6.725, 5.351], [0.999, 8.262, 9.802], [9.16, 3.961, 9.598], [6.828, 2.744, 9.92], [9.003, 0.622, 8.008], [7.481, 0.161, 7.578], [2.661, 7.291, 11.711], [3.923, 5.67, 24.593], [5.073, 3.919, 25.018], [7.66, 9.21, 20.713], [1.168, 10.072, 16.499], [2.072, 5.806, 20.636], [0.575, 9.262, 20.502], [10.323, 3.929, 25.022], [5.136, 11.002, 18.666], [5.764, 3.736, 18.95], [1.57, 3.987, 21.409], [2.631, 3.927, 24.969], [2.288, 8.497, 16.326], [5.393, 5.67, 23.204], [9.28, 4.072, 21.464], [3.882, 1.823, 20.536], [5.392, 9.172, 23.202], [10.319, 10.928, 25.017], [5.755, 2.025, 20.248], [7.877, 10.926, 24.967], [7.919, 9.176, 23.01], [5.394, 2.174, 23.199], [7.897, 2.292, 19.58], [2.628, 10.924, 24.964], [9.32, 10.534, 20.779], [8.07, 2.013, 17.17], [2.672, 2.179, 23.01], [0.249, 9.499, 14.654], [2.67, 9.178, 23.005], [9.368, 7.978, 20.738], [5.07, 10.922, 25.014], [5.068, 7.42, 25.017], [2.164, 0.551, 14.839], [7.631, 3.792, 18.06], [1.258, 10.929, 23.492], [9.092, 2.202, 21.204], [7.921, 5.675, 23.012], [10.319, 7.425, 25.018], [2.32, 3.314, 18.936], [7.876, 7.429, 24.968], [2.498, 0.881, 17.495], [6.511, 3.923, 23.492], [9.214, 0.682, 18.552], [1.261, 3.929, 23.494], [3.998, 5.886, 20.224], [6.922, 7.03, 21.231], [7.923, 2.178, 23.011], [6.705, 11.058, 21.328], [7.88, 3.926, 24.969], [5.843, 5.372, 20.39], [3.92, 9.172, 24.59], [9.171, 9.175, 24.595], [8.856, 5.982, 21.016], [6.507, 7.422, 23.493], [9.174, 5.675, 24.596], [2.626, 7.427, 24.96], [3.926, 2.172, 24.593], [1.388, 7.509, 21.35], [1.976, 2.184, 20.7], [6.509, 10.924, 23.492], [0.142, 9.178, 23.205], [2.762, 9.412, 19.721], [6.207, 3.748, 21.423], [1.321, 10.907, 21.412], [9.965, 0.718, 16.593], [9.174, 2.178, 24.596], [3.029, 6.847, 16.988], [0.144, 2.181, 23.206], [2.672, 5.672, 23.008], [1.256, 7.426, 23.489], [0.046, 5.664, 19.777], [1.951, 6.562, 18.666], [0.142, 5.676, 23.203], [4.806, 4.447, 15.778], [1.41, 3.076, 16.286], [1.219, 5.958, 16.39], [1.781, 9.48, 12.321], [4.455, 6.205, 15.51], [7.716, 5.38, 19.439], [4.512, 8.129, 17.828], [9.693, 7.381, 17.655], [10.21, 1.53, 14.115], [4.422, 9.41, 19.121], [4.337, 3.88, 14.051], [1.814, 1.677, 12.382], [0.041, 2.01, 19.741], [7.454, 0.915, 14.662], [6.471, 4.461, 16.391], [4.356, 2.614, 16.313], [8.605, 3.472, 14.952], [7.828, 9.81, 18.834], [0.112, 5.968, 17.874], [0.343, 9.819, 18.554], [0.731, 4.489, 14.113], [3.539, 4.68, 17.138], [4.992, 10.371, 15.354], [8.779, 1.79, 15.339], [0.933, 0.21, 13.501], [5.497, 8.868, 20.386], [2.72, 2.669, 17.306]]}, "run_times": ["melt and quench of 2 cells with the learned potential PET-MAD, 64 runs (171 atoms): 2,789 to 5,677 s each on 4 vCPUs (AMD EPYC, Intel Xeon).", "r²SCAN relaxation, 128 runs (171 atoms): 146 to 1,477 s each on 16 vCPUs (AMD EPYC, Intel Xeon).", "HSE06 single point, 4 runs (171 atoms): 483 to 1,180 s each on 16 vCPUs (AMD EPYC, Intel Xeon)."]}